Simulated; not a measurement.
{"formula": "SrUO4", "space_group": "Pbcm", "property": "Bader charges", "method": {"name": "r²SCAN, with Bader's analysis of the density", "program": "our DFT code", "known_error": "In our tests on over 100 crystals, our DFT code's and VASP's mean charges of an element differed by 0.01 e in the median, and by about 0.3 e at most, in perchlorates, where our DFT code's match a calculation with all the electrons."}, "notes": ["Sites are numbered by element in the order of the structure's list, and are given only where an element's atoms differ by 0.05 e or more.", "A Bader charge is not an oxidation state: in a salt it's usually smaller, and in an alloy it also counts how the atoms share the space.", "Our own script averages the atoms' charges, and gives any maximum of the density on a bond between two like atoms of a non-metal or metalloid to those atoms.", "The values leave out spin–orbit coupling.", "The remaining notes are on the crystal's structure and ground state.", "A real form can lie above another if it is made at high pressure or temperature. DFT can also misrank two forms, as r²SCAN puts rutile above anatase, and hcp Co above bcc.", "Where empty 5f levels set the gap, that in r²SCAN can be far narrower than a hybrid functional's, and we haven't tested it against measurement.", "With spin–orbit coupling a gap in r²SCAN is usually too narrow, so it needn't be nearer the real one than the gap without."], "values": {"mean_charges_e": {"Sr": 1.67, "U": 2.99, "O": -1.17}, "charges_of_unlike_sites_e": {"O1": -1.24, "O2": -1.23, "O3": -1.09}, "mean_basin_volumes_Å3": {"Sr": 17.0, "U": 14.4, "O": 14.6}}, "structure": {"cell": {"a": 5.515, "b": 7.978, "c": 8.148}, "sites": [["Sr", "4d", 0.4773, 0.1989, 0.25], ["U", "4a", 0, 0, 0], ["O", "4c", 0.1717, 0.25, 0], ["O", "4d", 0.1373, 0.5335, 0.25], ["O", "8e", 0.3009, 0.5808, 0.5798]], "relaxed_in": "r²SCAN", "starting_structure": "a calculated one from the Materials Project"}, "ground_state": {"method": "r²SCAN", "program": "our DFT code", "energy_above_hull_meV_per_atom": 19, "magnetic_order": "none"}, "notes_on_the_results": {"notes": ["The remaining notes are on the crystal's structure and ground state.", "The crystal lies 19 meV per atom above another structure of this formula, one from the Materials Project in space group R-3m."]}, "run_times": {"this_property": ["Our DFT code, r²SCAN single point with Bader charges (24 atoms, 120 k-points): 26 s on 16 vCPUs (AMD EPYC)."]}}